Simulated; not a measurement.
{"formula": "Na2ErYS4", "space_group": "P2/m", "property": "relaxed structure and formation energy", "method": {"name": "r²SCAN", "program": "our DFT code", "known_error": "On compounds of trivalent lanthanides with 4f in the core in our tests, it missed measured volumes by 1.5% and five formation enthalpies by 0.1 eV per atom on average. Its competing phases and elements may have used any of our builds. Put on one zero, their energies agreed within 0.13 meV per atom in nine of ten, but about one magnetic run in fifty ended in another state."}, "notes": ["A learned potential took the relaxation's first steps, and DFT finished it. No distortion of lower symmetry was looked for, except any that an order of spins or orbitals brings, so the crystal may be unstable against one.", "The hull is built from a list of measured and predicted phases of these elements, in the same method. Most of those were relaxed by a learned potential and then loosely by DFT, which in a few left the potential's cell as it was.", "A label such as Na1 counts that element's sites, in the structure's order.", "The formation energy is relative to bcc Na, hcp Er (taken without spin, though weak 5d moments would lower that metal by about 20 meV per atom in r²SCAN with 4f frozen), hcp Y (ferromagnetic in r²SCAN, unlike the real metal; the moments lower that metal by about 40 meV per Y atom) and orthorhombic S₈.", "Our list of phases has no other structure of this formula, so none was compared.", "Er is calculated as trivalent, with its 4f electrons held in the core, so their moment and levels are left out. Its PAW file is pslibrary's, regenerated with an added f projector that was set by agreement with VASP.", "Holding 4f in the core leaves false steps in formation energy from one lanthanide to the next. The energy above the hull mostly cancels these steps. A frozen 4f shell overstates the lanthanides' contraction. In our r²SCAN tests against measured cells, insulators' volumes were typically 2% too large with Pr or Nd and 1 to 2% too small with Dy to Tm, against 0.5% too large with Y, La or Lu.", "The gap in r²SCAN is usually too narrow, but the 4f levels that are left out, above all Pr's and Tb's, can really lie inside a wide gap, and make the real one narrower still."], "values": {"formation_energy_eV_per_atom": -2.149, "energy_above_hull_meV_per_atom": 0, "band_gap_eV": 2.7, "gap_is_direct": true, "least_direct_gap_eV": 2.7, "density_g_per_cm3": 3.99, "volume_Å3_per_atom": 22.39, "magnetic_order_without_4f_moments": "none", "dimensions_of_bonding": 3, "is_polar": false, "nearest_neighbours_Å": {"Er–S": 2.72, "Y–S": 2.74, "Na–S": 2.9}, "neighbours": {"Na1": "6 S at 2.90 Å [NaS₆ octahedron, angles 85 to 95°]", "Na2": "6 S at 2.92 Å [NaS₆ octahedron, angles 85 to 95°]", "Er": "6 S at 2.72 Å [ErS₆ octahedron, angles 87 to 93°]", "Y": "6 S at 2.74 Å [YS₆ octahedron, angles 87 to 93°]", "S1": "2 Er at 2.72 Å, 1 Y at 2.74 Å and 3 Na (1 at 2.90 and 2 at 2.92 Å)", "S2": "1 Er at 2.72 Å, 2 Y at 2.74 Å and 3 Na (2 at 2.90 and 1 at 2.92 Å)"}, "shortest_distances_of_other_pairs_Å": {"Na–Na": 3.95, "Er–Er": 3.95, "Y–Y": 3.95, "Er–Y": 3.95}, "lowest_mixture_of_other_formulas": [{"formula": "NaErS2", "space_group": "R-3m", "share_of_atoms": 0.5, "formation_energy_eV_per_atom": -2.153, "structure_is_from": "the Materials Project"}, {"formula": "NaYS2", "space_group": "R-3m", "share_of_atoms": 0.5, "formation_energy_eV_per_atom": -2.146, "structure_is_from": "the Materials Project"}], "energy_above_that_mixture_meV_per_atom": 0}, "structure": {"cell": {"a": 6.848, "b": 3.953, "c": 6.997, "beta": 109.03}, "sites": [["Na", "1a", 0, 0, 0], ["Na", "1e", 0.5, 0.5, 0], ["Er", "1f", 0, 0.5, 0.5], ["Y", "1g", 0.5, 0, 0.5], ["S", "2m", 0.2399, 0, 0.7268], ["S", "2n", 0.255, 0.5, 0.2721]], "relaxed_in": "r²SCAN", "before_relaxation": {"source": "a calculated one from the Alexandria database", "space_group": "P2/m", "cell": {"a": 6.872, "b": 3.968, "c": 7.066, "beta": 108.91}, "sites": [["Na", "1a", 0, 0, 0], ["Na", "1e", 0.5, 0.5, 0], ["Er", "1f", 0, 0.5, 0.5], ["Y", "1g", 0.5, 0, 0.5], ["S", "2m", 0.2396, 0, 0.7254], ["S", "2n", 0.2555, 0.5, 0.2735]]}}, "notes_on_the_results": {"notes": ["Through its 6 S, Na1 shares edges with 6 Na, 4 Er and 2 Y, and corners with 6 Y. Through its 6 S, Na2 shares edges with 6 Na, 2 Er and 4 Y, and corners with 6 Er. Through its 6 S, Er shares edges with 6 Na, 2 Er and 4 Y, and corners with 6 Na. Through its 6 S, Y shares edges with 6 Na, 4 Er and 2 Y, and corners with 6 Na.", "No moments survive from a start with parallel spins.", "The band gap is direct, at Γ. The conduction bands are as low at the zone-boundary point k = (0.5, 0.5, −0.5), to within 0.01 eV. Here k is in the reciprocal axes of the conventional cell."]}, "run_times": {"relaxation_and_ground_state": ["The learned potential PET-OMat, first guess at the structure, which DFT may not use (8 atoms): 9 s on 4 vCPUs (AMD EPYC).", "Our DFT code, r²SCAN single point, 2 runs (8 atoms): 10 s (54 k-points, spin-polarised) and 13 s (240 k-points) on 4 vCPUs (Intel Xeon).", "Our DFT code, r²SCAN relaxation (8 atoms, 54 k-points, 6 steps): 13 s on 4 vCPUs (Intel Xeon).", "Our DFT code, r²SCAN single point with band energies, 2 runs (8 atoms, 54 k-points): 7 s (bands at 18 k-points) and 11 s (bands at 127 k-points) on 4 vCPUs (Intel Xeon).", "Together these used 4.2 vCPU-minutes."]}}